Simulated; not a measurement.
{"formula": "PaPuMoO6", "space_group": "P-31c", "property": "magnetic ground state among collinear orders", "method": {"name": "r²SCAN+U (U = 1 eV on Pu and 2.7 eV on Mo)", "program": "dft", "known_error": "Our tests don't give its error for the magnetic order of a compound of Np or Pu, and it can choose the wrong order, or give one to a crystal that really has none."}, "notes": ["The moments are spins alone, and a site's is that within a sphere whose radius is about 0.4 of its atom's shortest bond. That holds only a third to three quarters of a 4d or 5d ion's spin.", "The values with spin–orbit coupling rest on a further run, with no atom moved and the spins started along c. All the others leave it out. A small change in an actinide's spin doesn't show that the coupling matters little.", "Few compounds of Pa have been made, so a missing competing phase is likelier than usual.", "The moments on plutonium are the spins alone, without the orbital moment, which opposes the spin and is usually as large or larger. The real moments on plutonium, and their order, may be quite different, or they may vanish.", "The gap in r²SCAN+U may be too narrow, but a U on Mo or W can also open a gap in a crystal that is really a metal."], "caution": "Some of these results are doubtful; see the notes after them.", "structure": {"cell": {"a": 5.537, "c": 9.738}, "sites": [["Pa", "2c", "1/3", "2/3", 0.25], ["Pu", "2b", 0, 0, 0], ["Mo", "2d", "2/3", "1/3", 0.25], ["O", "12i", 0.0091, 0.3419, 0.6343]], "relaxed_in": "r²SCAN+U (U = 1 eV on Pu and 2.7 eV on Mo)", "starting_structure": "a calculated one from the Alexandria database"}, "values": {"magnetic_order": "ferromagnetic", "kind_of_order_is_decided_in_this_method": true, "net_moment_μB_per_formula_unit": 7.0, "magnetisation_T": 0.63, "site_moments_μB": {"Pa": 0.08, "Pu": 3.77, "Mo": 1.65}, "with_spin_orbit": {"sizes_of_spin_moments_μB": {"Pu": 3.57, "Mo": 1.66}, "net_spin_moment_μB_per_formula_unit": 6.83}, "without_it_on_the_same_k_points": {"sizes_of_spin_moments_μB": {"Pu": 3.77, "Mo": 1.65}, "net_spin_moment_μB_per_formula_unit": 7.0}, "list_of_orders": [{"order": "parallel spins", "energy_meV_per_magnetic_atom": 0}, {"order": "spins opposed in 1/3 of the Mo–Pu pairs at 4.02 Å, none of the Pu–Pu pairs at 4.87 Å and 2/3 of the Mo–Mo pairs at 5.82 Å", "energy_meV_per_magnetic_atom": 17.4}, {"order": "spins opposed in 1/3 of the Mo–Pu pairs at 4.02 Å, none of the Pu–Pu pairs at 4.87 Å and 1/3 of the Mo–Mo pairs at 5.82 Å", "energy_meV_per_magnetic_atom": 19.4}, {"order": "Mo opposed to Pu (spins opposed in all of the Mo–Pu pairs at 4.02 Å, none of the Pu–Pu pairs at 4.87 Å and none of the Mo–Mo pairs at 5.82 Å)", "energy_meV_per_magnetic_atom": 61}]}, "ground_state": {"method": "r²SCAN+U", "program": "dft", "energy_above_hull_meV_per_atom": 144}, "notes_on_the_results": {"notes": ["By their coarse meshes of k-points, the list's energies can be several meV off.", "This is the lowest state found from eight collinear starts. The list's distances and energies, per Pu or Mo atom, are from rougher runs with fewer k-points, on the structure relaxed from parallel spins. With the two compared states relaxed and with the full k-points, the best other state lies 16.0 meV per Pu or Mo atom higher. The list leaves out further states, from +30 up.", "The electrons with a U may settle in several states, and this is the lowest that a search found in this cell."]}}